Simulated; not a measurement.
{"formula": "C8H2Br4S2", "space_group": "C2/c", "property": "spin–orbit splittings at the band edges", "method": {"name": "r²SCAN with spin–orbit coupling", "program": "dft", "known_error": "In our tests on 11 semiconductors with no atom heavier than tellurium, r²SCAN's split-off energies were typically 5% under the measured ones (in Carrier and Wei, arXiv:cond-mat/0403409), while its gaps are usually too narrow, and its spin splittings have had only one test against measurement (Sakano et al., arXiv:1205.3005)."}, "notes": ["The bands, and so the gap, were made self-consistent with spin–orbit coupling, with no atom moved.", "The crystal has an inversion, which with time reversal keeps every level twofold, so no band's spins are split.", "Coordinates of k are in the reciprocal axes of the conventional cell.", "The remaining notes are on the crystal's structure and ground state.", "In a crystal of molecules, the gap in r²SCAN+rVV10 was typically 35 to 45% narrower than by G₀W₀ in our tests."], "values": {"r²SCAN_gap_without_the_coupling_eV": 2.64, "r²SCAN_gap_with_the_coupling_eV": 2.64, "valence_top_at": "near k = (0.33, 0, −0.33)", "conduction_bottom_at": "near k = (0.08, 0.47, 0)", "valence_spin_splitting_meV": 0, "valence_spin_splitting_coefficient_α_eV_Å": 0, "conduction_spin_splitting_meV": 0, "conduction_spin_splitting_coefficient_α_eV_Å": 0}, "structure": {"cell": {"a": 16.839, "b": 3.904, "c": 18.753, "beta": 116.13}, "sites": [["C", "8f", 0.0298, 0.0882, 0.2918], ["C", "8f", 0.096, 0.1581, 0.4384], ["C", "8f", 0.1171, 0.0127, 0.8312], ["C", "8f", 0.1555, 0.0242, 0.4146], ["H", "8f", 0.2229, 0.0443, 0.9538], ["S", "8f", 0.0048, 0.2406, 0.1393], ["Br", "8f", 0.1156, 0.2465, 0.5426], ["Br", "8f", 0.1836, 0.2001, 0.7818]], "relaxed_in": "r²SCAN+rVV10", "starting_structure": "a measured one from the Crystallography Open Database"}, "ground_state": {"method": "r²SCAN+rVV10", "program": "dft", "energy_above_hull_meV_per_atom": 274, "magnetic_order": "none"}, "notes_on_the_results": {"notes": ["Without the coupling, neither edge is a threefold level that lies clear of the other bands, so no split-off energy is given."]}, "run_times": {"this_property": ["r²SCAN single point (32 atoms, 24 k-points): 12 s on 4 vCPUs (AMD EPYC).", "r²SCAN single point (32 atoms, 80 k-points): 14 s on 16 vCPUs (AMD EPYC).", "r²SCAN single point with band energies, 3 runs (32 atoms, 24 k-points): from 8 s (bands at 15 k-points) to 13 s (bands at 63 k-points) on 16 vCPUs (AMD EPYC), summing to 31 s.", "r²SCAN+SOC single point with band energies (32 atoms, 24 k-points, with a search for the band edges over many further k-points): 16 s on 16 vCPUs (AMD EPYC).", "Together these used 17 vCPU-minutes."]}}